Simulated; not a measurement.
{"formula": "Ti3NbN4", "space_group": "Pm-3m", "property": "lattice thermal conductivity", "of": {"temperature_K": 600}, "method": {"name": "the phonons' Boltzmann equation with three-phonon, four-phonon and isotope scattering but none by electrons, and wave-like tunnelling between branches, on forces from r²SCAN", "program": "The DFT code, phono3py 4.13 and FourPhonon 1.3, with our own scripts for the force constants", "known_error": "In our test on six metals, against the lattice's part in published calculations that have the electrons' scattering, three came within 15% and three were about 2 to 4 times too high, and four carbides and nitrides that we checked for their high values were 4 to 9 times too high."}, "notes": ["The conductivity is the ordered model's. Scattering by disorder is left out, so the disordered alloy's may be several times lower, above all where it mixes unlike masses.", "The conductivity is a mean over directions, for the perfect lattice as it is at 0 K, whether or not that survives to this temperature.", "The force constants were fitted to the forces in 62 randomly displaced supercells, without the long-range forces of Born charges, which need a gap.", "In r²SCAN the crystal has no gap, or one of under 0.1 eV. Heat that electrons carry, which is most of a good metal's, is left out, and so is their scattering of phonons. In our test, InAs, InSb and black phosphorus, whose calculated gaps are under 0.1 eV, came within 13% of their measured conductivities. Cu, TiC and θ-TaN came within 15% of the lattice's part in published calculations that have that scattering, but W was 4 times as high. Al was about 2 to 3.5 times as high as published even without it. TiN, HfN, TaC and NbC, which were checked for their high values, were 4 to 9 times as high as published lattice parts.", "The strongest bonds set the cubic forces' share, which says little of a loosely held atom.", "The carriers' medians are weighted by the heat that each mode carries, and that of the free path needn't be the product of the other two. These medians follow whichever modes still carry the heat, so more scattering can raise them.", "Branches are counted from the lowest at each wavevector.", "The phonons' mesh has 1,331 wavevectors, and a listed mode's share of the heat is that of all its equivalent wavevectors together. The modes nearest Γ also stand for the longer waves that the mesh misses, so their shares, and those of the lowest frequencies, depend on the mesh. The four-phonon rates are sampled at random, so the lifetime and share of a mode that is scattered mostly that way can be far off.", "Tunnelling between branches is in the conductivity, and is left out of the shares of the heat and of the medians. Tunnelling isn't calculated again for any figure in grains, with one isotope or without four-phonon scattering.", "The grains' walls are taken to scatter every phonon.", "The heat capacity and the diffusivity too are the vibrations' alone.", "The supercells' electrons are smeared by 0.2 eV, which weakens any anomaly that comes from the Fermi surface.", "Wavevectors q are in the reciprocal axes of the conventional cell."], "caution": "Some of these results are doubtful; see the notes after them.", "values": {"conductivity_W_per_m_K": 15, "isotopically_pure_conductivity_W_per_m_K": 15, "conductivity_in_100_nm_grains_W_per_m_K": 9.2, "lattice_thermal_diffusivity_mm2_per_s": 3.7, "isochoric_heat_capacity_MJ_per_m3_K": 3.9, "heat_carriers": {"median_free_path_nm": 51, "median_speed_km_per_s": 4.3, "median_lifetime_ps": 9.6, "percent_of_heat_capacity_that_carries_half_the_heat": 0.87}, "frequency_below_which_heat_is_carried_cm-1": {"50%": 118, "90%": 222}, "percent_of_heat_by_frequency_cm-1": {"0 to 50": 15, "50 to 100": 19, "100 to 150": 37, "150 to 200": 12, "200 to 250": 11, "250 to 300": 0, "300 to 350": 0, "350 to 400": 0, "400 to 450": 0, "450 to 500": 0, "over 500": 5}, "percent_of_heat_by_branch": {"1": 39, "2": 19, "3": 17, "4": 3, "5": 3, "6": 3, "7 to 24": 16}, "modes_that_carry_the_most_heat": [{"branch": 1, "at": "q = (1/11, 1/11, 0)", "equivalent_wavevectors": 12, "frequency_cm-1": 49, "speed_km_per_s": 4.8, "lifetime_ps": 53, "percent_of_heat": 6.5}, {"branch": 3, "at": "q = (1/11, 1/11, 1/11)", "equivalent_wavevectors": 8, "frequency_cm-1": 107, "speed_km_per_s": 8.4, "lifetime_ps": 26, "percent_of_heat": 5.8}, {"branch": 1, "at": "q = (2/11, 1/11, 0)", "equivalent_wavevectors": 24, "frequency_cm-1": 77, "speed_km_per_s": 4.6, "lifetime_ps": 32, "percent_of_heat": 5.7}, {"branch": 2, "at": "q = (1/11, 0, 0)", "equivalent_wavevectors": 6, "frequency_cm-1": 35, "speed_km_per_s": 4.9, "lifetime_ps": 55, "percent_of_heat": 4.1}, {"branch": 1, "at": "q = (1/11, 0, 0)", "equivalent_wavevectors": 6, "frequency_cm-1": 35, "speed_km_per_s": 4.9, "lifetime_ps": 55, "percent_of_heat": 4.1}, {"branch": 1, "at": "q = (3/11, 1/11, 0)", "equivalent_wavevectors": 24, "frequency_cm-1": 106, "speed_km_per_s": 4.2, "lifetime_ps": 28, "percent_of_heat": 3.8}, {"branch": 3, "at": "q = (1/11, 1/11, 0)", "equivalent_wavevectors": 12, "frequency_cm-1": 90, "speed_km_per_s": 8.7, "lifetime_ps": 9.3, "percent_of_heat": 3.8}, {"branch": 1, "at": "q = (3/11, 2/11, 1/11)", "equivalent_wavevectors": 48, "frequency_cm-1": 127, "speed_km_per_s": 3.9, "lifetime_ps": 15, "percent_of_heat": 3.2}], "heat_capacity_weighted_anharmonic_linewidth_percent_of_frequency": 2.1, "cubic_forces_at_classical_thermal_displacements_percent_of_harmonic": 19, "four_phonon_percent_of_heat_carrying_phonons_scattering": 40, "tunnelling_percent_of_conductivity": 4}, "structure": {"cell": {"a": 4.285}, "sites": [["Ti", "3c", 0, 0.5, 0.5], ["Nb", "1a", 0, 0, 0], ["N", "1b", 0.5, 0.5, 0.5], ["N", "3d", 0.5, 0, 0]], "relaxed_in": "r²SCAN", "starting_structure": "an ordered model of a disordered alloy, made by putting other elements into a structure from the Materials Project or the Crystallography Open Database and relaxing it with the learned potential PET-OMat"}, "ground_state": {"method": "r²SCAN", "program": "dft", "energy_above_hull_meV_per_atom": 61, "magnetic_order": "none"}, "notes_on_the_results": {"notes": ["Its phonons live so long that scattering by electrons, which is left out, may well dominate. So the conductivity may be several times too high, and fall too fast with temperature.", "The conductivity would be unchanged in the relaxation-time approximation.", "Our own correction for the longest sound waves, which phono3py's mesh samples poorly, gives 10% of the conductivity.", "No value is given without four-phonon scattering, since it came out over three times as high or unphysical, as can happen where a mode has almost no three-phonon decay on the mesh.", "A separate calculation of its harmonic spectrum, by frozen waves, found no imaginary mode at its own wavevectors."]}, "run_times": {"this_property": ["Drawing of randomly displaced supercells: 2 s on 4 vCPUs (Intel Xeon).", "r²SCAN single point, 66 runs: from 9 s (24 atoms, 72 k-points) to 61 s (40 atoms, 128 k-points) on 16 vCPUs, summing to 38 min.", "phono3py and FourPhonon, phonon Boltzmann transport with three-phonon scattering and randomly sampled four-phonon processes, after a fit of force constants to given forces (8 atoms, 1,331 three-phonon q-points): 48 s on 16 vCPUs (AMD EPYC).", "Together these used 10 vCPU-hours."]}}